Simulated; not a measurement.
{"formula": "BN", "space_group": "F-43m", "property": "the electronic and static permittivities, Born charges and optical vibrations at Γ", "method": {"name": "the dielectric response, starting from the crystal as relaxed in LDA", "program": "our DFT code", "run_in": "LDA", "as_run": ["Our DFT code calculated the response to a field and the vibrations at Γ by perturbation theory in LDA, for the relaxed crystal."], "by_quantity": ["birefringence: LDA, of the electrons alone, at long wavelengths; in size", "refractive index: LDA, of the electrons alone, at long wavelengths"], "in_general": "Perturbation theory gives the electronic permittivity and, except in most magnets, the Born charges. Where it can't take the ground state's functional, another stands in. Harmonic vibrations give the ions' part. Against measurements, r²SCAN's electronic permittivity was typically 5% off (HSE06's 2%), at worst 31% high or 66% low, and the top frequency 3%. Across 120 crystals, r²SCAN's static permittivity was typically 4% off below 20, and 21% above. Our DFT code gives the electrons' response and force constants. A repeat uses VASP. Our own scripts take slopes where runs give only forces or Berry phases, impose symmetry and sum rules, find the modes, and apply Gonze and Lee's formulas."}, "notes": ["Our DFT code calculated the response to a field and the vibrations at Γ by perturbation theory in LDA, for the relaxed crystal."], "structure": {"cell": {"a": 3.581}, "sites": [["B", "4a", 0, 0, 0], ["N", "4c", 0.25, 0.25, 0.25]], "relaxed_in": "LDA", "starting_structure": "a measured one from the Crystallography Open Database"}, "values": {"electronic_permittivity": 4.57, "static_permittivity": 6.7, "refractive_index": 2.137, "birefringence": 0, "lowest_optical_vibration_at_Γ_in_cm⁻¹": 1068, "highest_vibration_at_Γ_without_the_longitudinal_shift_in_cm⁻¹": 1068, "highest_vibration_at_Γ_with_the_longitudinal_shift_in_cm⁻¹": 1298}, "notes_on_the_results": {"notes": ["Electronic permittivity ε∞, with the ions held: 4.57. Well below the gap and above the vibrations, the mean gives a refractive index of 2.137.", "Born charges in e, as means over directions: B +1.88, N −1.88.", "Static permittivity, with the ions free and the cell held: 6.74. The ions' part comes from the vibration at 1068 cm⁻¹, whose kinetic energy is 56% B and 44% N.", "Optical vibrations at Γ, without the longitudinal shift, in cm⁻¹: 1068* (×3). Those marked * are infrared-active. With the field that a long polar wave brings, the highest frequency in any direction is 1298 cm⁻¹."]}, "run_times": {"this_calculation": ["Our DFT code, LDA DFPT Γ-point phonons, permittivity and Born charges with their ground state (2 atoms, 9×9×9 k-mesh, 10×10×10 k-mesh for the field's response in a reduced basis): 5 s on 4 vCPUs (Intel Xeon)."]}}